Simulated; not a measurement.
{"formula": "MgPtCuIn", "space_group": "F-43m", "property": "optical response and colour of a metal", "method": {"name": "r²SCAN", "program": "dft", "known_error": "In our tests on 21 metals, its reflectance near 633 nm missed the measured one by 4 percentage points in the median, but by 19 to 28 in copper, TiN and AuAl₂, and in an earlier test by 38 in VN."}, "notes": ["The spectrum is that of independent particles, without local fields or spin–orbit coupling. The free electrons' damping isn't calculated, but taken as 0.1 eV. The transitions between bands are smeared by 0.1 eV, and their lifetimes, which would smooth peaks and dips, are left out.", "A reflectance is a flat surface's at normal incidence, and the colour is that of its mirror reflection in daylight. They and ε are means over polarisations. The film is free-standing and has that mean ε, and the sunlight is AM1.5G. The sphere is far smaller than the wavelength, and a value for a range is a mean over photon energy. The dip is the lowest clear local minimum from 390 to 750 nm, and its place is only rough.", "r²SCAN puts the filled d bands of Cu too high, so any transitions from them begin too low, in a true metal by some tenths of an eV.", "The lowest plasmon is taken as the first energy at which ε₁ rises through zero with an ε₂ under 2, or under 5 if that zero is sharp. The strongest peak of energy loss can lie far higher. Over 8 eV ε₁ often grazes zero, so the plasmon can be many eV wide, and another zero could have counted. Its energy hasn't been tested against measurement."], "structure": {"cell": {"a": 6.379}, "sites": [["Mg", "4a", 0, 0, 0], ["Pt", "4c", 0.25, 0.25, 0.25], ["Cu", "4d", 0.75, 0.75, 0.75], ["In", "4b", 0.5, 0.5, 0.5]], "relaxed_in": "r²SCAN", "starting_structure": "a calculated one from the Open Quantum Materials Database"}, "values": {"unscreened_plasma_energy_of_free_electrons_eV": 7.97, "lowest_plasmon_eV": 12.44, "interband_onset_eV": null, "reflectance_percent": {"450 nm": 52, "550 nm": 38, "633 nm": 67, "650 nm": 72}, "permittivity_at_633_nm": {"ε1": -7.0, "ε2": 5.6}, "dip_in_reflectance": {"wavelength_nm": 550, "reflectance_percent": 38}, "interband_ε2": {"0.5 eV": 36, "0.75 eV": 35, "1 eV": 12, "1.25 eV": 5.5, "1.5 eV": 4.2, "2 eV": 4.9, "3 eV": 13, "5 eV": 6.0}, "plasmonic_quality_−ε1/ε2_at_633_nm": 1.2, "colour_CIELAB": {"L*": 73, "a*": 17, "b*": -7, "C*": 19}, "sunlight_absorbed_by_an_opaque_piece_percent": 26, "daylight_through_a_10_nm_film_percent": 45, "absorption_of_a_small_sphere_in_water_um2_per_um3": {"400 to 700 nm": 22, "700 to 1350 nm": 2.4}, "mean_interband_ε2_from_800_to_2500_nm": 18}, "ground_state": {"method": "r²SCAN", "program": "dft", "energy_above_hull_meV_per_atom": 63, "magnetic_order": "none"}, "notes_on_the_results": {"notes": ["The mean ε₁ first rises through zero at 2.23 eV, but with an ε₂ of 7.9 that is too damped to count as a plasmon. The lowest zero that is sharp, or has little loss, is the plasmon at 12.44 eV.", "Up to 8 eV, the mean ε₂ of the transitions between bands has local peaks of 44 at 0.6 eV, 15 at 2.8 eV and 5.2 at 7.1 eV. It is already over 1 at 0.3 eV, the lowest energy that is looked at, so no onset is given. A clear window, in which it stays under 1 just above the plasmon, is looked for only where the plasmon lies under 5 eV.", "Between 0.5 and 5 eV, a small sphere of it in water absorbs with its most prominent peak at 2.08 eV, where its cross-section for each volume is 37 μm² per μm³ and ε is −3.8 + 6.0i. By 5 eV that cross-section has risen further, to 74. The sphere's plasmon needs ε₁ near −3.5 and a small ε₂."]}, "run_times": {"this_property": ["r²SCAN single point with independent-particle optics (4 atoms, 1,024 k-points, 57 bands, k·p interpolation between the k-points): 27 s on 4 vCPUs (AMD EPYC)."]}}